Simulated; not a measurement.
{"formula": "Cr2WF8", "space_group": "P-1", "property": "electric field gradients and quadrupole couplings", "method": {"name": "r²SCAN+U (U = 1 eV on Cr and 3 eV on W)", "program": "dft", "known_error": "In our tests on 74 crystals, none a known magnet or with a U, 83 quadrupole couplings lay typically 10% from the measured ones, but small ones can be far off, and in four salts with nearly degenerate d orbitals Fe's Mössbauer splittings were mostly 1.6 to 3 times too large."}, "notes": ["The gradients are for atoms at rest. Vzz is the tensor's principal value of largest size. A coupling is the size of eQVzz/h, for the isotope's tabulated quadrupole moment Q (Stone, IAEA, INDC(NDS)-0833, 2021). A site's number counts its element's sites in the structure's order.", "Spin–orbit coupling is left out, which can move the gradients at and beside W. In our tests it moved some heavy elements' by next to nothing, and Bi's in Bi₂Se₃ by over half.", "We haven't compared a gradient at W with measurement, so the known error doesn't cover it.", "The gradients are those of the magnetic state, whose order, uneven filling of the orbitals or slight distortion can give a site a gradient or an asymmetry that the structure's symmetry forbids. Where it makes a site's atoms differ, the largest is given. An NQR line leaves out the hyperfine field of that order, which would split it.", "The remaining notes are on the crystal's structure and ground state.", "The gap in r²SCAN+U may be too narrow, but a U on Mo or W can also open a gap in a crystal that is really a metal.", "The magnetic orders were compared without spin–orbit coupling, which is strong on W, and can change which is lowest.", "r²SCAN+U can choose the wrong magnetic order, or give one to a crystal that really has none."], "caution": "Some of these results are doubtful; see the notes after them.", "structure": {"cell": {"a": 4.01, "b": 5.866, "c": 6.536, "alpha": 68.66, "beta": 87.91, "gamma": 88.51}, "sites": [["Cr", "2i", 0.2386, 0.3516, 0.3919], ["W", "1a", 0, 0, 0], ["F", "2i", 0.2319, 0.1049, 0.6984], ["F", "2i", 0.2438, 0.6898, 0.1423], ["F", "2i", 0.2618, 0.6368, 0.6028], ["F", "2i", 0.2535, 0.1806, 0.1366]], "relaxed_in": "r²SCAN+U (U = 1 eV on Cr and 3 eV on W)", "starting_structure": "a calculated one from the Alexandria database"}, "values": {"sites": {"Cr": {"Vzz_1e21_V_per_m2": -7.22, "asymmetry": 0.83, "Vzz_axis": "towards a neighbouring F", "isotope": "53Cr", "quadrupole_coupling_size_MHz": 26.2, "highest_NQR_line_MHz": 14.5}, "W": {"Vzz_1e21_V_per_m2": 24.3, "asymmetry": 0.15}, "F1": {"Vzz_1e21_V_per_m2": 12.8, "asymmetry": 0.14}, "F2": {"Vzz_1e21_V_per_m2": 11.3, "asymmetry": 0.32}, "F3": {"Vzz_1e21_V_per_m2": 10.6, "asymmetry": 0.32}, "F4": {"Vzz_1e21_V_per_m2": 9.7, "asymmetry": 0.51}}}, "ground_state": {"method": "r²SCAN+U", "program": "dft", "energy_above_hull_meV_per_atom": 191, "magnetic_order": "antiferromagnetic"}, "notes_on_the_results": {"notes": ["By Löwdin's projections, Cr's d orbitals hold 4.36 electrons, and dxy + dx²−y² − (dxz + dyz)/2 − dz² is −0.71, with z along the axis of Vzz. These counts move charge from anions to cations, so they compare only between sites with like neighbours, and to about 0.03 electron. A positive imbalance makes Vzz more positive, but uneven p orbitals, which aren't counted, often outweigh it.", "Where the asymmetry is near 1, Vzz's sign and axis say little.", "The remaining notes are on the crystal's structure and ground state.", "The lowest calculated mixture of competing phases rests on the fitted energy of W, with which that metal's compounds are usually off by 0.1 eV for each of its atoms, and seldom by over 0.3. Alloys and other metal-rich compounds of W are left out in r²SCAN+U, and one of them might lower the mixture.", "The electrons with a U may settle in several states, and this is the lowest that a search found in this cell."]}, "run_times": {"this_property": ["r²SCAN+U single point with electric field gradients (22 atoms, 150 k-points, spin-polarised): 40 s on 16 vCPUs (AMD EPYC).", "r²SCAN+U single point (22 atoms, 150 k-points, spin-polarised): 43 s on 16 vCPUs (AMD EPYC).", "Together these used 22 vCPU-minutes."]}}